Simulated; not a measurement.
{"property": "core-level binding energies and their shifts (XPS)", "molecule": "AsEt3", "molecule_name": "triethylarsine", "structure_from": "One conformer of a single free molecule, which r²SCAN+rVV10 in our DFT code relaxed from the learned potential OrbMol's. Some such vapours are largely dimers, and some of these compounds may never have been made.", "series": ["Core levels of compounds of As, as free molecules, changing the ligands", "Core levels of the compounds MEt3, as free molecules, changing the central atom M"], "definition": "A binding energy is the energy that takes one electron out of that atom's core shell, with the other electrons relaxed and the nuclei held, as in the main line of an X-ray photoelectron spectrum (XPS). It counts from the vacuum level. A shift is this line less the other, so that a positive one is a higher binding energy. Its initial-state part is the change in the depth of the shell's Kohn–Sham level without a hole, and its final-state part is the rest, which is negative where the hole is better screened. Satellites, multiplets and vibrations are left out.", "method": "Plane-wave PAW DFT in VASP 6.6.1, in r²SCAN, HSE06, RPBE and PBEsol, all on that one structure, with a cutoff of 450 eV, real-space projectors, Gaussian smearing of 0.05 eV and a cube 18 Å wide, with the Coulomb kernel cut off. The PAW files are As_GW, C and H. Each energy is the difference of two self-consistent total energies, with and without the hole (ΔSCF). The hole is spherical and has no spin, and the rest of the core is frozen. The runs have no spin. The electron leaves the molecule. With a hole the bands' fillings are held, with few or no empty bands, so VASP's warnings of too few bands and of their order are expected. The energy is minimised until a step gains under 3 meV, or for at most 40 steps (twice, if those still gain over 30), in PBEsol from the ground state's orbitals, and then in each other functional from the last one's. That aims at the state which grows out of the ground state, though where the hole pulls an empty level down, electrons can drift into it. Charges are Bader's, from critic2, and count the hole's own. They're only a rough guide to a shift, since a hole makes its atom's basin swell, and the border between two atoms of one element moves easily.", "scale": "The calculation gives only differences, so each functional is made to match one measured line of each element, which no shift depends on: As 3d5/2 at 41.7 eV from the Fermi level in arsenic (as given by the X-Ray Data Booklet), with HSE06 made to match r²SCAN on AsH3 gas instead; C 1s at 290.84 eV in CH4 gas (as given by Wang and Chong, 2025). ", "known_errors": "Our lab check was on free molecules. r²SCAN missed 90 measured shifts between two gases or two atoms of one by 0.14 eV on average, or 7% of their mean size (HSE06 by 0.16 eV, RPBE by 0.21 eV and PBEsol by 0.17 eV), and by 0.8 at most, and had the right sign in 86 of the 86 of 0.2 eV or more. That met our own marks. It didn't cover all of this molecule's elements. The scale of As is set in a metallic crystal, and carries over to other materials less well. On such scales r²SCAN's binding energies of gases were off from measurements by -0.1 to +0.1 eV for Sn, -1.2 to -0.3 eV for Ti, -1.1 to -0.3 eV for Cr, +0.3 to +0.4 eV for Fe and +0.2 to +0.9 eV for Co (at most 0.3%), and no other element was tested. A distance between such a line and another element's has that error too, and shifts between like compounds should be surer. On the molecules by which we chose the PAW files, r²SCAN's shifts differed on average from those of all-electron PySCF, whose whole core relaxes, by 0.07 eV for As (3%; 3 molecules; 0.03 eV in the final-state part alone) and 0.05 eV for C (1%; 10 molecules; 0.03 eV in the final-state part alone). A line also depends on its structure: bonds 0.02 Å shorter moved one molecule's Hf 4f by 0.22 eV.", "lines": [{"line": "As 3d5/2", "atom": "As1", "which_is": "As bonded to 3 C", "atoms_like_it_with_itself": 1, "bond_lengths_ang": {"C": [1.98, 1.98, 1.99]}, "binding_energy_eV": {"r²SCAN": 47.22, "HSE06": 47.28, "RPBE": 47.2, "PBEsol": 47.24}, "shifts": [{"from": "free AsH3's As bonded to 3 H", "eV": {"r²SCAN": -1.72, "HSE06": -1.67, "RPBE": -1.72, "PBEsol": -1.66}, "initial-state_part_in_r²SCAN_eV": -0.75, "final-state_part_in_r²SCAN_eV": -0.97}], "in_r²SCAN": {"bader_charge_without_and_with_the_hole_e": [0.76, 0.55]}}, {"line": "C 1s", "atom": "C2", "which_is": "C bonded to 3 H and C", "atoms_like_it_with_itself": 3, "bond_lengths_ang": {"H": [1.09, 1.09, 1.09], "C": [1.52]}, "binding_energy_eV": {"r²SCAN": 290.46, "HSE06": 290.47, "RPBE": 290.41, "PBEsol": 290.48}, "shifts": [{"from": "free CH4's C bonded to 4 H", "eV": {"r²SCAN": -0.38, "HSE06": -0.37, "RPBE": -0.43, "PBEsol": -0.36}, "initial-state_part_in_r²SCAN_eV": 0.37, "final-state_part_in_r²SCAN_eV": -0.75}], "in_r²SCAN": {"bader_charge_without_and_with_the_hole_e": [0.03, -1.11]}}, {"line": "C 1s", "atom": "C3", "which_is": "C bonded to 2 H, C and As", "atoms_like_it_with_itself": 3, "bond_lengths_ang": {"H": [1.09, 1.09], "C": [1.52], "As": [1.98]}, "binding_energy_eV": {"r²SCAN": 289.95, "HSE06": 289.98, "RPBE": 289.88, "PBEsol": 290.04}, "shifts": [{"from": "free CH4's C bonded to 4 H", "eV": {"r²SCAN": -0.89, "HSE06": -0.87, "RPBE": -0.96, "PBEsol": -0.8}, "initial-state_part_in_r²SCAN_eV": 0.56, "final-state_part_in_r²SCAN_eV": -1.45}], "in_r²SCAN": {"bader_charge_without_and_with_the_hole_e": [-0.25, -1.14]}}], "agreement_of_the_functionals": {"shifts_whose_sign_they_agree_on": 3, "shifts_whose_sign_they_disagree_on": 0, "their_mean_span": "0.10 eV, or 10% of the shifts' mean size"}, "structure": {"about": "In Å. The atoms with lines are numbered.", "atoms": ["As1 0.00 0.00 0.00", "C2 -2.48 -1.20 0.97", "C3 -1.23 -1.54 0.18", "H -3.11 -2.08 1.12", "H -2.23 -0.80 1.95", "H -3.08 -0.45 0.45", "H -1.48 -1.92 -0.82", "H -0.65 -2.32 0.68", "C -1.77 0.54 -2.36", "C -1.14 1.17 -1.13", "H -2.43 -0.29 -2.10", "H -2.38 1.27 -2.91", "H -1.02 0.17 -3.06", "H -0.51 2.02 -1.40", "H -1.91 1.56 -0.46", "C 2.03 0.27 -2.08", "C 1.14 -0.77 -1.42", "H 1.45 1.02 -2.60", "H 2.65 0.78 -1.34", "H 2.71 -0.19 -2.81", "H 1.74 -1.55 -0.93", "H 0.51 -1.27 -2.16"]}, "run_times": ["the ground state of a molecule in VASP, in PBEsol and then RPBE and then r²SCAN and then HSE06 (22 atoms): 211 s on 16 vCPUs (Intel Xeon).", "a core hole of a molecule in VASP, in PBEsol and then RPBE and then r²SCAN and then HSE06, 3 runs (22 atoms): 210 to 288 s each on 16 vCPUs (AMD EPYC)."]}